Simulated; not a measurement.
{"formula": "C6H9N3S3", "space_group": "P6_3/m", "property": "effective masses", "method": {"name": "r²SCAN+rVV10 without spin–orbit coupling or phonons, as the bare bands' conductivity masses, averaged over each edge's carriers at 300 K", "program": "The DFT code and BoltzTraP2 26.3.1"}, "notes": ["A carrier's mass is the harmonic mean over directions.", "The distance to the next band is the least at one k-point, among the states within 0.1 eV of the edge.", "The remaining notes are on the crystal's structure and ground state.", "In a crystal of molecules, the gap in r²SCAN+rVV10 was typically 35 to 45% narrower than by G₀W₀ in our tests."], "caution": "Some of these results are doubtful; see the notes after them.", "structure": {"cell": {"a": 8.728, "c": 6.669}, "sites": [["C", "6h", 0.0462, 0.1659, 0.25], ["C", "6h", 0.4786, 0.0817, 0.25], ["H", "6h", 0.464, 0.4188, 0.25], ["H", "12i", 0.1577, 0.6682, 0.6159], ["N", "6h", 0.1767, 0.1263, 0.25], ["S", "6h", 0.1217, 0.392, 0.25]], "relaxed_in": "r²SCAN+rVV10", "starting_structure": "a measured one from the Crystallography Open Database"}, "values": {"electron_mass_mₑ": 2.1, "electron_masses_by_direction_mₑ": {"in the ab plane": 1.9, "along c": 3.0}, "electron_density_of_states_mass_mₑ": 4.1, "effective_density_of_conduction_states_at_300_K_per_cm3": 2.1e+20, "conduction_bottom_at": "M", "distance_to_the_next_conduction_band_eV": 0.0, "hole_mass_mₑ": 3.6, "hole_masses_by_direction_mₑ": {"in the ab plane": 24, "along c": 1.4}, "hole_density_of_states_mass_mₑ": 7.5, "effective_density_of_valence_states_at_300_K_per_cm3": 5.2e+20, "valence_top_at": "M", "distance_to_the_next_valence_band_eV": 0.0}, "ground_state": {"method": "r²SCAN+rVV10", "program": "dft", "energy_above_hull_meV_per_atom": 180, "magnetic_order": "none"}, "notes_on_the_results": {"notes": ["The remaining notes are on the crystal's structure and ground state.", "Its volume ends 8% smaller than in the measured structure from which it began. The calculation leaves out thermal and zero-point expansion."], "on_the_method": {"known_error": "We have no test on crystals of molecules or on bands as narrow as its holes', whose masses depend strongly on the functional, and whose real carriers often hop as small polarons."}}, "run_times": {"this_property": ["r²SCAN+rVV10 single point with band energies, 5 runs (42 atoms, 36 k-points): from 9 s (bands at 20 k-points) to 30 s (bands at 320 k-points) on 16 vCPUs (AMD EPYC), summing to 92 s.", "BoltzTraP2, band interpolation and Boltzmann transport (42 atoms, 8 bands, 382 irreducible k-points): 8 s on 4 vCPUs (AMD EPYC).", "Together these used 25 vCPU-minutes."]}}